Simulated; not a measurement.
{"subject": "A step of wet etching: the Si–Si bond of Si(SiH₃)(OH)₂–SiH₃, attacked in water by NH₃, with 3 further water molecules", "context": "The cluster is a free molecule that stands for one site of silicon, with no lattice to hold it. The etchant is met in ammonia and the SC-1 clean. Clusters and etchants are crossed systematically, so this needn't be a workable etch, and one step's rate isn't a film's etch rate.", "cluster_smiles": "O[Si:1](O)([SiH3])[SiH3:2]", "etchant_smiles": "[NH3:3]", "numbered_atoms": "1 is the centre, 2 leaves it, and 3 or an atom like it attacks. Protons on N, O, S and halogens are free to move, so the names are of the starting forms.", "total_charge": 0, "method": {"search": "A learned potential (OrbMol-v2), with a correction for the solvent that we fitted to DFT, searched at random for the complexes, intermediates and saddles, with protons passing directly or by way of the other molecules. It kept only paths on which the named etchant breaks the named bond, though a water may bind the centre too, and which leave the cluster's other bonds whole. So an attack by another of the molecules, on another bond or on a capping group may be faster. Most of that search ran on a quicker network that we taught to copy the potential, which then refined the lowest. All structures are closed shells, so no path by way of radicals, or of the solid's own electrons and holes, was searched.", "structures_and_vibrations": "B3LYP-D4 in PySCF, in a C-PCM continuum of water with SMD's radii (but at least 2 Å for metals), then converged the lowest candidates, followed each saddle downhill to both its ends by relaxations in short steps, and gave the vibrations, by differences of its forces. Its basis is def2-SVP on H to F, and def2-TZVP on heavier atoms without the main groups' f functions, with diffuse functions on N, chalcogens and halogens. Every structure, vibration and energy here is from DFT or beyond. ", "energies": "Final energies are single points by PySCF, in the def2-TZVPD basis with density fitting, in SMD's continuum of water at 25 °C, with SMD18's radii for Br and I and at least 2 Å for each metal. Elements past Kr have def2's scalar-relativistic core potentials, and there is no other relativity, no spin–orbit coupling and no counterpoise correction. The second continuum is C-PCM, with 1.2 times the van der Waals radii (1.32 Å for H, and at least 2.4 Å for metals) and no surface tensions. The values in a vacuum are on the same structures. There most ions with two or more negative charges don't bind their last electrons, which only the basis holds in. CCSD(T) is a composite estimate of its basis limit in a vacuum, with ωB97M-V's solvation energy added: Hartree–Fock in quadruple zeta, MP2's correlation extrapolated from triple and quadruple zeta (both by PySCF), and Psi4's DLPNO-CCSD(T) less its local MP2 in triple zeta, with its normal cut-offs, but for a tight one on pairs and looser ones on triples. The bases are jun-cc-pV(n+d)Z for H, B to F and Al to Cl, cc-pwCVnZ for the d block, and aug-cc-pwCVnZ less its highest diffuse shell for the heavier p block, with core potentials from Cu on. The d block's outer cores and the heavier p block's d shells are correlated, and other cores are frozen. On 14 small reactions of ours, the local approximation was 0.014 eV (0.6% of their mean size) from canonical CCSD(T) on average, and at most 0.04 eV (3%), and bound every complex a little too weakly.", "charges_and_bond_orders": "Charges, Wiberg's bond orders (both in intrinsic atomic orbitals) and frontier levels are ωB97M-V's in SMD. Atoms are numbered by their lines in that point's own structure, and angles are in degrees.", "free_energies": "A free energy adds to each method's energy the zero-point and thermal terms of a rigid rotor and harmonic oscillator, with Grimme's free-rotor entropy for soft modes, at 1 mol/L. Each state is the lowest arrangement that was found for it, with no symmetry number or entropy of conformers, so values are for one bond. Changes of conformer and of hydrogen bonds, the moves of protons away from an intermediate's centre or within the reactants' and products' complexes, and a metal's uptake of water are all taken to be fast.", "barriers_and_rates": "The barrier is the largest rise in free energy along the path, from the separate reactants, their complex, or any intermediate that is reached before that rise's top. B3LYP-D4, with estimated thermal terms, judges which minima off the path are so reached. But where such a minimum seemed deep enough to raise the barrier, and its way in lay within about 30 kJ/mol of that top, ωB97M-V at 25 °C settles it for all methods. Every method's barrier is along the path that is lowest by ωB97M-V, which needn't be its own lowest. Rates are Eyring's, with no tunnelling or recrossing. The continuum is that of pure water at 25 °C at every temperature, which is a rough stand-in for a hot or concentrated bath, and its own entropy is counted in the energy. Bringing molecules together costs a gas's entropy here, so a barrier from the separate reactants probably grows too fast with temperature, by roughly 15 kJ/mol in 100 K, and these rates give no reliable activation energy."}, "known_errors": "These calculations missed their check against measurements, in every method. On 31 measured rates of molecules in water, ωB97M-V's barriers are 13 kJ/mol (17%) off on average, which is over a hundredfold in rate. It orders 49 of 53 clearly different pairs of molecules' rates rightly, but its differences are about as far off as the measured ones are large. Against 19 etch rates of Si, Ge and their compounds, each taken as one site's barrier, it's 27 kJ/mol (30%) off, and orders only 16 of 21 clear pairs rightly, so it doesn't predict selectivities. Its 22 activation energies are 30 kJ/mol (51%) too low on average. No molecule tested an oxidation, fluoride's attack on Si, or any bond of Si or Ge but Si–O, and nothing tested HfO₂, ZrO₂, a low-k film or any III–V compound but AlN. For Si–Si and Si–H bonds, ωB97M-V's barriers are 4 kJ/mol (5%) off on average against five etch rates of silicon, in baths with no oxidant. In our own tests, three new searches in place of the one, with an earlier and less thorough way of following them up, moved 102 barriers by 4 kJ/mol (6%) on average, 13 of them by over 10, and by at most 26. Converging and vibrating the structures again in a triple-zeta basis on every atom moved 21 smaller cases' barriers by 1.2 kJ/mol (1.4%) on average, and by at most 4. The forces leave out the grid's response. Adding it, on a finer grid, moved 34 structures' free energies by 0.3 kJ/mol on average (0.4% of a typical barrier), and by at most 3.", "separate_reactants": {"about": "The zero of every level is the cluster alone at 1 mol/L, and the etchant together with its waters at 1 mol/L, each in the continuum.", "cluster": {"centre": "Si2", "centre's_charge": 1.08, "centre's_neighbours": [{"atoms": "Si2–Si5", "group": "SiH₃, which leaves", "length_ang": 2.353, "bond_order": 0.93, "charge": 0.33}, {"atoms": "Si2–O1", "group": "OH", "length_ang": 1.664, "bond_order": 0.75, "charge": -0.91, "hydrogen_bonds_accepted": 0, "angle_from_the_leaving_atom": 111}, {"atoms": "Si2–O3", "group": "OH", "length_ang": 1.664, "bond_order": 0.75, "charge": -0.91, "hydrogen_bonds_accepted": 0, "angle_from_the_leaving_atom": 104}, {"atoms": "Si2–Si4", "group": "SiH₃", "length_ang": 2.353, "bond_order": 0.93, "charge": 0.33, "angle_from_the_leaving_atom": 115}], "highest_filled_eV": -9.265, "lowest_empty_eV": 0.773}, "etchant_with_its_waters": {"molecules": "NH₃ + 3 H₂O", "highest_filled_eV": -10.594, "imaginary_modes_counted_as_real_per_cm": ["14i"]}}, "mechanism": "associative: the centre takes a new group, and the bond breaks afterwards", "lowest_path_found": [{"point": "the reactants' complex", "molecules": "Si₃H₇O₂⁻ + NH₄⁺ + 3 H₂O", "free_energy_at_25_C_kJ_per_mol": {"ωB97M-V": 16.0, "PBE0-D3(BJ)": 5.7, "r²SCAN-D4": 0.6, "LC-ωPBE-D3(BJ)": 12.1, "CCSD(T)": 18.2, "ωB97M-V in C-PCM": 17.3}, "energy_without_thermal_terms_by_ωB97M-V_kJ_per_mol": -42.6, "centre": "Si2", "centre's_charge": 1.09, "centre's_neighbours": [{"atoms": "Si2–Si5", "group": "SiH₃, which leaves", "length_ang": 2.362, "bond_order": 0.92, "charge": 0.3}, {"atoms": "Si2–O1", "group": "OH", "length_ang": 1.67, "bond_order": 0.74, "charge": -0.94, "hydrogen_bonds_accepted": 0, "angle_from_the_leaving_atom": 104}, {"atoms": "Si2–O3", "group": "O", "length_ang": 1.617, "bond_order": 0.88, "charge": -1.01, "hydrogen_bonds_accepted": 3, "angle_from_the_leaving_atom": 111}, {"atoms": "Si2–Si4", "group": "SiH₃", "length_ang": 2.367, "bond_order": 0.89, "charge": 0.26, "angle_from_the_leaving_atom": 111}]}, {"point": "saddle 1", "what": "Between the two ends of its descents, Si2–N6 forms.", "unstable_mode_per_cm": "56i", "that_mode_mostly_changes": ["Si2–N6"], "free_energy_at_25_C_kJ_per_mol": {"ωB97M-V": 48.8, "PBE0-D3(BJ)": 51.2, "r²SCAN-D4": 50.4, "LC-ωPBE-D3(BJ)": 52.4, "CCSD(T)": 54.0, "ωB97M-V in C-PCM": 49.5}, "energy_without_thermal_terms_by_ωB97M-V_kJ_per_mol": -15.5, "centre": "Si2", "centre's_charge": 1.06, "centre's_neighbours": [{"atoms": "Si2–Si5", "group": "SiH₃, which leaves", "length_ang": 2.348, "bond_order": 0.93, "charge": 0.33}, {"atoms": "Si2–O1", "group": "OH", "length_ang": 1.678, "bond_order": 0.72, "charge": -0.88, "hydrogen_bonds_accepted": 1, "angle_from_the_leaving_atom": 115}, {"atoms": "Si2–O3", "group": "OH", "length_ang": 1.719, "bond_order": 0.63, "charge": -0.91, "hydrogen_bonds_accepted": 1, "angle_from_the_leaving_atom": 104}, {"atoms": "Si2–Si4", "group": "SiH₃", "length_ang": 2.351, "bond_order": 0.92, "charge": 0.32, "angle_from_the_leaving_atom": 117}, {"atoms": "Si2–N6", "group": "NH₃", "length_ang": 2.544, "bond_order": 0.19, "charge": -0.82, "hydrogen_bonds_accepted": 0, "angle_from_the_leaving_atom": 79}], "other_imaginary_modes_counted_as_real_per_cm": ["20i"]}, {"point": "intermediate 1", "what": "an adduct", "molecules": "Si₃H₁₁NO₂ + 3 H₂O", "free_energy_at_25_C_kJ_per_mol": {"ωB97M-V": 45.7, "PBE0-D3(BJ)": 47.0, "r²SCAN-D4": 46.9, "LC-ωPBE-D3(BJ)": 46.3, "CCSD(T)": 50.0, "ωB97M-V in C-PCM": 49.9}, "energy_without_thermal_terms_by_ωB97M-V_kJ_per_mol": -24.0, "centre": "Si2", "centre's_charge": 1.03, "centre's_neighbours": [{"atoms": "Si2–Si5", "group": "SiH₃, which leaves", "length_ang": 2.354, "bond_order": 0.93, "charge": 0.32}, {"atoms": "Si2–O1", "group": "OH", "length_ang": 1.748, "bond_order": 0.61, "charge": -0.89, "hydrogen_bonds_accepted": 1, "angle_from_the_leaving_atom": 95}, {"atoms": "Si2–O3", "group": "OH", "length_ang": 1.7, "bond_order": 0.68, "charge": -0.87, "hydrogen_bonds_accepted": 1, "angle_from_the_leaving_atom": 119}, {"atoms": "Si2–Si4", "group": "SiH₃", "length_ang": 2.357, "bond_order": 0.92, "charge": 0.33, "angle_from_the_leaving_atom": 119}, {"atoms": "Si2–N6", "group": "NH₃", "length_ang": 2.246, "bond_order": 0.3, "charge": -0.79, "hydrogen_bonds_accepted": 0, "angle_from_the_leaving_atom": 84}]}, {"point": "saddle 2", "what": "Between the two ends of its descents, Si2–Si5 breaks.", "unstable_mode_per_cm": "77i", "that_mode_mostly_changes": ["Si2–Si5"], "free_energy_at_25_C_kJ_per_mol": {"ωB97M-V": 89.8, "PBE0-D3(BJ)": 88.8, "r²SCAN-D4": 89.6, "LC-ωPBE-D3(BJ)": 103.9, "CCSD(T)": 101.3, "ωB97M-V in C-PCM": 93.5}, "energy_without_thermal_terms_by_ωB97M-V_kJ_per_mol": 23.3, "centre": "Si2", "centre's_charge": 1.44, "centre's_neighbours": [{"atoms": "Si2–Si5", "group": "SiH₃, which leaves", "length_ang": 3.453, "bond_order": 0.14, "charge": -0.24}, {"atoms": "Si2–O1", "group": "OH", "length_ang": 1.656, "bond_order": 0.73, "charge": -0.89, "hydrogen_bonds_accepted": 1, "angle_from_the_leaving_atom": 73}, {"atoms": "Si2–O3", "group": "OH", "length_ang": 1.625, "bond_order": 0.82, "charge": -0.92, "hydrogen_bonds_accepted": 0, "angle_from_the_leaving_atom": 92}, {"atoms": "Si2–Si4", "group": "SiH₃", "length_ang": 2.332, "bond_order": 0.92, "charge": 0.31, "angle_from_the_leaving_atom": 74}, {"atoms": "Si2–N6", "group": "NH₃", "length_ang": 1.854, "bond_order": 0.57, "charge": -0.78, "hydrogen_bonds_accepted": 0, "angle_from_the_leaving_atom": 167}]}, {"point": "intermediate 2", "what": "an intermediate with the bond broken and a new group on the centre", "molecules": "Si₂H₈NO₂⁺ + SiH₃⁻ + 3 H₂O", "free_energy_at_25_C_kJ_per_mol": {"ωB97M-V": 84.8, "PBE0-D3(BJ)": 82.2, "r²SCAN-D4": 78.6, "LC-ωPBE-D3(BJ)": 98.8, "CCSD(T)": 95.3, "ωB97M-V in C-PCM": 85.7}, "energy_without_thermal_terms_by_ωB97M-V_kJ_per_mol": 23.2, "centre": "Si2", "centre's_charge": 1.47, "centre's_neighbours": [{"atoms": "Si2–Si5", "group": "SiH₃, which leaves", "length_ang": 4.127, "bond_order": 0, "charge": -0.26}, {"atoms": "Si2–O1", "group": "OH", "length_ang": 1.625, "bond_order": 0.83, "charge": -0.92, "hydrogen_bonds_accepted": 0, "angle_from_the_leaving_atom": 92}, {"atoms": "Si2–O3", "group": "OH", "length_ang": 1.626, "bond_order": 0.81, "charge": -0.92, "hydrogen_bonds_accepted": 0, "angle_from_the_leaving_atom": 48}, {"atoms": "Si2–Si4", "group": "SiH₃", "length_ang": 2.34, "bond_order": 0.93, "charge": 0.35, "angle_from_the_leaving_atom": 90}, {"atoms": "Si2–N6", "group": "NH₃", "length_ang": 1.846, "bond_order": 0.57, "charge": -0.8, "hydrogen_bonds_accepted": 0, "angle_from_the_leaving_atom": 147}]}, {"point": "saddle 3", "what": "Between the two ends of its descents, H11 moves from O3 to Si5.", "unstable_mode_per_cm": "770i", "that_mode_mostly_changes": ["Si5–H11", "O3–H11"], "free_energy_at_25_C_kJ_per_mol": {"ωB97M-V": 86.0, "PBE0-D3(BJ)": 81.6, "r²SCAN-D4": 74.8, "LC-ωPBE-D3(BJ)": 99.1, "CCSD(T)": 96.2, "ωB97M-V in C-PCM": 89.6}, "energy_without_thermal_terms_by_ωB97M-V_kJ_per_mol": 35.2, "centre": "Si2", "centre's_charge": 1.47, "centre's_neighbours": [{"atoms": "Si2–Si5", "group": "SiH₃, which leaves", "length_ang": 4.2, "bond_order": 0, "charge": -0.08}, {"atoms": "Si2–O1", "group": "OH", "length_ang": 1.63, "bond_order": 0.81, "charge": -0.93, "hydrogen_bonds_accepted": 0, "angle_from_the_leaving_atom": 80}, {"atoms": "Si2–O3", "group": "OH", "length_ang": 1.603, "bond_order": 0.9, "charge": -0.98, "hydrogen_bonds_accepted": 0, "angle_from_the_leaving_atom": 37}, {"atoms": "Si2–Si4", "group": "SiH₃", "length_ang": 2.342, "bond_order": 0.93, "charge": 0.34, "angle_from_the_leaving_atom": 138}, {"atoms": "Si2–N6", "group": "NH₃", "length_ang": 1.867, "bond_order": 0.53, "charge": -0.8, "hydrogen_bonds_accepted": 0, "angle_from_the_leaving_atom": 109}], "other_changing_bonds": [{"atoms": "O3–H11", "length_ang": 1.155, "bond_order": 0.47}, {"atoms": "Si5–H11", "length_ang": 1.925, "bond_order": 0.45}]}, {"point": "the products' complex", "molecules": "Si₂H₉NO₃ + SiH₄ + 2 H₂O", "free_energy_at_25_C_kJ_per_mol": {"ωB97M-V": -62.8, "PBE0-D3(BJ)": -38.9, "r²SCAN-D4": -52.7, "LC-ωPBE-D3(BJ)": -50.8, "CCSD(T)": -55.0, "ωB97M-V in C-PCM": -55.7}, "energy_without_thermal_terms_by_ωB97M-V_kJ_per_mol": -133.3, "centre": "Si2", "centre's_charge": 1.49, "centre's_neighbours": [{"atoms": "Si2–Si5", "group": "SiH₄, which leaves", "length_ang": 4.224, "bond_order": 0, "charge": 0.57}, {"atoms": "Si2–O1", "group": "OH", "length_ang": 1.692, "bond_order": 0.67, "charge": -0.87, "hydrogen_bonds_accepted": 1}, {"atoms": "Si2–O3", "group": "OH", "length_ang": 1.692, "bond_order": 0.68, "charge": -0.89, "hydrogen_bonds_accepted": 1}, {"atoms": "Si2–Si4", "group": "SiH₃", "length_ang": 2.358, "bond_order": 0.88, "charge": 0.28}, {"atoms": "Si2–N6", "group": "NH₃", "length_ang": 2.06, "bond_order": 0.38, "charge": -0.76, "hydrogen_bonds_accepted": 0}, {"atoms": "Si2–O9", "group": "OH", "length_ang": 1.734, "bond_order": 0.64, "charge": -0.94, "hydrogen_bonds_accepted": 0}]}], "barrier": {"at_25_C_kJ_per_mol": {"ωB97M-V": 89.8, "PBE0-D3(BJ)": 88.8, "r²SCAN-D4": 89.6, "LC-ωPBE-D3(BJ)": 103.9, "CCSD(T)": 101.3, "ωB97M-V in C-PCM": 93.5}, "range_over_the_methods_kJ_per_mol": 15.1, "that_range_as_percent_of_ωB97M-V's_barrier": 17, "by_ωB97M-V_it_runs": "from the separate reactants to saddle 2", "its_parts_by_ωB97M-V_kJ_per_mol": {"energy_in_a_vacuum": 45.3, "the_continuum": -21.9, "zero_point_energy": 11.3, "thermal_enthalpy": -3.7, "minus_T_times_entropy": 58.9}, "the_same_rise_by_the_structures'_B3LYP-D4_kJ_per_mol": 99.4}, "rates": [{"celsius": 25, "barrier_by_ωB97M-V_kJ_per_mol": 89.8, "log10_of_the_rate_per_second_with_1_mol_per_L_of_etchant": {"ωB97M-V": -2.9, "PBE0-D3(BJ)": -2.8, "r²SCAN-D4": -2.9, "LC-ωPBE-D3(BJ)": -5.4, "CCSD(T)": -5.0, "ωB97M-V in C-PCM": -3.6}, "log10_of_the_dilute_rate_constant_from_the_separate_reactants_by_ωB97M-V_L_per_mol_s": -2.9}, {"celsius": 80, "barrier_by_ωB97M-V_kJ_per_mol": 100.5, "log10_of_the_rate_per_second_with_1_mol_per_L_of_etchant": {"ωB97M-V": -2.0, "PBE0-D3(BJ)": -1.9, "r²SCAN-D4": -2.0, "LC-ωPBE-D3(BJ)": -4.1, "CCSD(T)": -3.7, "ωB97M-V in C-PCM": -2.6}}], "another_path": {"mechanism": "associative: the centre takes a new group, and the bond breaks afterwards", "points": ["the reactants' complex", "saddle 1", "intermediate 1", {"point": "saddle 4", "what": "Between the two ends of its descents, Si2–Si5 breaks and H10 moves from O1 to Si5.", "unstable_mode_per_cm": "91i", "that_mode_mostly_changes": ["Si2–Si5", "Si5–H10"], "free_energy_at_25_C_kJ_per_mol": {"ωB97M-V": 92.6, "PBE0-D3(BJ)": 91.6, "r²SCAN-D4": 92.1, "LC-ωPBE-D3(BJ)": 107.9, "CCSD(T)": 103.2, "ωB97M-V in C-PCM": 93.0}, "energy_without_thermal_terms_by_ωB97M-V_kJ_per_mol": 23.6, "centre": "Si2", "centre's_charge": 1.4, "centre's_neighbours": [{"atoms": "Si2–Si5", "group": "SiH₃, which leaves", "length_ang": 3.351, "bond_order": 0.17, "charge": -0.25}, {"atoms": "Si2–O1", "group": "OH", "length_ang": 1.657, "bond_order": 0.73, "charge": -0.88, "hydrogen_bonds_accepted": 1, "angle_from_the_leaving_atom": 75}, {"atoms": "Si2–O3", "group": "OH", "length_ang": 1.624, "bond_order": 0.83, "charge": -0.92, "hydrogen_bonds_accepted": 0, "angle_from_the_leaving_atom": 88}, {"atoms": "Si2–Si4", "group": "SiH₃", "length_ang": 2.326, "bond_order": 0.94, "charge": 0.35, "angle_from_the_leaving_atom": 74}, {"atoms": "Si2–N6", "group": "NH₃", "length_ang": 1.875, "bond_order": 0.54, "charge": -0.78, "hydrogen_bonds_accepted": 0, "angle_from_the_leaving_atom": 168}], "other_changing_bonds": [{"atoms": "Si5–H10", "length_ang": 2.536, "bond_order": 0.07}]}, "the products' complex"], "barrier_at_25_C_kJ_per_mol": {"ωB97M-V": 92.6, "PBE0-D3(BJ)": 91.6, "r²SCAN-D4": 92.1, "LC-ωPBE-D3(BJ)": 107.9, "CCSD(T)": 103.2, "ωB97M-V in C-PCM": 93.0}}, "net_reaction": {"about": "That bond's reaction with the neutral reagent, between separate molecules in the continuum with no explicit water, each at 1 mol/L but for water, which is pure. Against eight measured equilibria, ωB97M-V's net reactions are 28 kJ/mol (109%) too favourable for the four in which HF replaces a borate's OH, and 6 (47%) off on average for the rest.", "smiles": "N + O[Si](O)([SiH3])[SiH3] >> N[Si](O)(O)[SiH3] + [SiH4]", "free_energy_at_25_C_kJ_per_mol": {"ωB97M-V": -82.3, "PBE0-D3(BJ)": -64.5, "r²SCAN-D4": -75.5, "LC-ωPBE-D3(BJ)": -70.8, "CCSD(T)": -77.5, "ωB97M-V in C-PCM": -81.0}, "energy_without_thermal_terms_by_ωB97M-V_kJ_per_mol": -77.0}, "other_saddles_or_held_points": {"about": "These are the structures' own B3LYP-D4 energies, with no thermal terms, above the reactants' complex. None is on the paths above.", "list": [{"between": ["the reactants' complex", "an adduct"], "is_a_saddle": true, "energy_kJ_per_mol": 60.2, "changing_bonds_ang": ["Si–O 2.21", "N–H 1.28", "O–H 1.23"]}, {"between": ["the reactants' complex", "intermediate 2"], "is_a_saddle": true, "energy_kJ_per_mol": 103.4, "changing_bonds_ang": ["Si–Si 3.14", "Si–N 1.89"]}]}, "starts_in_the_search": 9633, "series": ["Si–SiH₃, with OH or SiH₃ on the centre, in which what changes is the number of SiH₃ groups on the centre", "Si(SiH₃)–SiH₃, with H or OH on the centre, in which what changes is the number of OH groups on the centre", "Si(SiH₃)–SiH₃, with OH or F on the centre, in which what changes is the number of F groups on the centre", "M(OH)₂ with two M′H₃ groups, one of which leaves, in which what changes is the elements M and M′", "Si(SiH₃)(OH)₂–SiH₃ with each etchant"], "structures_ang": {"the separate cluster": ["O -1.272 -1.494 0.429", "Si -0.250 -0.180 0.429", "O -0.117 0.490 1.946", "Si -1.259 1.321 -1.077", "Si 1.951 -0.820 -0.104", "H -1.014 -2.288 0.924", "H -0.899 0.903 2.347", "H -2.605 1.724 -0.587", "H -0.422 2.542 -1.217", "H -1.409 0.693 -2.417", "H 2.867 0.349 -0.034", "H 1.998 -1.378 -1.482", "H 2.433 -1.861 0.844"], "the reactants' complex": ["O -1.313 1.824 -0.199", "Si -0.872 0.235 -0.464", "O 0.331 -0.262 0.496", "Si -0.178 0.026 -2.717", "Si -2.852 -0.990 -0.067", "N 0.031 -1.144 2.925", "O 1.949 -2.268 -0.263", "O 0.879 3.451 -0.476", "O 2.374 1.435 0.611", "H -0.587 2.486 -0.327", "H 0.143 -0.757 1.900", "H -1.178 0.577 -3.677", "H 0.048 -1.398 -3.096", "H 1.105 0.751 -2.954", "H -2.637 -2.439 -0.345", "H -3.986 -0.539 -0.922", "H -3.289 -0.874 1.355", "H 1.379 -2.971 -0.607", "H 0.951 -1.278 3.357", "H -0.509 -0.486 3.496", "H 1.639 0.754 0.571", "H 1.321 -1.538 -0.006", "H 1.524 2.783 -0.129", "H 1.119 3.574 -1.407", "H -0.460 -2.044 2.910", "H 3.071 1.090 0.033"], "saddle 1": ["O -0.318 -0.442 1.186", "Si 0.144 -0.963 -0.340", "O 1.206 -2.208 0.187", "Si -1.508 -2.099 -1.567", "Si 1.529 0.512 -1.533", "N -1.482 0.913 -0.901", "O 0.056 2.069 2.195", "O 0.741 -2.399 2.873", "O -0.347 3.829 0.121", "H -0.019 -1.036 1.914", "H 1.588 -2.785 -0.491", "H -2.836 -1.985 -0.901", "H -1.206 -3.552 -1.716", "H -1.641 -1.529 -2.936", "H 1.723 1.788 -0.791", "H 0.934 0.845 -2.856", "H 2.880 -0.068 -1.782", "H -1.753 1.031 -1.880", "H -2.338 0.723 -0.376", "H -1.145 1.826 -0.579", "H 0.969 2.086 2.521", "H -0.062 1.163 1.816", "H 1.132 -2.587 1.991", "H 1.483 -2.100 3.420", "H -0.157 3.222 0.877", "H 0.430 3.749 -0.453"], "intermediate 1": ["O -1.753 -0.845 0.552", "Si -0.006 -0.803 0.505", "O 0.196 0.676 1.320", "Si 0.457 -2.769 1.719", "Si 0.136 -0.838 -1.844", "N 2.229 -0.607 0.407", "O 1.264 2.739 -0.167", "O -1.029 2.869 -1.819", "O -3.005 1.313 -0.559", "H -2.169 -1.030 1.408", "H -0.647 1.048 1.622", "H -0.764 -3.361 2.335", "H 1.050 -3.796 0.817", "H 1.443 -2.525 2.810", "H 0.739 -2.134 -2.267", "H -1.183 -0.715 -2.520", "H 1.025 0.238 -2.360", "H 2.498 0.248 -0.089", "H 2.621 -0.524 1.350", "H 2.721 -1.380 -0.051", "H 0.934 2.037 0.441", "H 1.383 3.521 0.393", "H -1.695 2.309 -1.361", "H -0.235 2.846 -1.242", "H -3.615 0.981 -1.234", "H -2.595 0.501 -0.165"], "saddle 2": ["O -0.806 0.126 1.354", "Si -0.756 0.067 -0.300", "O -1.557 1.242 -1.086", "Si 1.228 -0.697 -1.259", "Si 1.724 2.241 0.722", "N -1.986 -1.306 -0.499", "O -0.798 -3.648 0.521", "O -0.363 3.440 -2.000", "O -0.155 -2.227 2.773", "H -0.107 0.774 1.624", "H -1.108 2.074 -1.406", "H 1.905 0.396 -1.997", "H 2.116 -1.228 -0.197", "H 0.942 -1.799 -2.224", "H 3.169 1.768 0.670", "H 1.874 3.251 1.853", "H 1.825 3.248 -0.426", "H -1.604 -2.223 -0.152", "H -2.254 -1.445 -1.481", "H -2.858 -1.126 0.017", "H -0.471 -3.241 1.361", "H 0.000 -3.876 0.020", "H -0.844 4.250 -1.768", "H 0.459 3.479 -1.471", "H 0.788 -2.180 2.993", "H -0.362 -1.361 2.360"], "intermediate 2": ["O 1.262 1.108 0.029", "Si 1.128 -0.443 -0.436", "O -0.349 -1.101 -0.253", "Si 2.126 -0.726 -2.533", "Si -2.498 0.303 -2.261", "N 2.048 -1.415 0.836", "O -0.253 1.626 2.156", "O -2.657 0.942 1.146", "O 0.924 -0.612 3.267", "H 0.740 1.408 0.827", "H -1.112 -0.667 -0.776", "H 2.174 -2.173 -2.864", "H 3.503 -0.171 -2.530", "H 1.302 -0.014 -3.541", "H -3.749 1.168 -2.268", "H -2.974 -0.772 -3.226", "H -1.664 1.121 -3.236", "H 1.975 -2.432 0.701", "H 1.656 -1.198 1.795", "H 3.052 -1.192 0.867", "H -0.275 2.497 2.580", "H -1.175 1.447 1.824", "H -2.531 0.670 0.202", "H -3.333 1.637 1.114", "H 0.441 0.202 2.989", "H 0.238 -1.215 3.592"], "saddle 3": ["O -1.192 1.305 1.178", "Si -1.727 0.309 0.004", "O -1.226 -1.213 0.051", "Si -4.049 0.547 -0.195", "Si 1.010 -2.254 1.895", "N -0.954 1.011 -1.544", "O 2.652 -1.648 -1.342", "O 1.848 0.940 -1.199", "O 1.439 1.632 1.416", "H -0.211 1.442 1.323", "H -0.381 -1.589 0.743", "H -4.546 -0.255 -1.343", "H -4.426 1.969 -0.402", "H -4.691 0.052 1.051", "H 0.904 -3.642 2.495", "H 2.411 -2.366 1.304", "H 1.346 -1.454 3.137", "H -1.205 0.474 -2.385", "H 0.095 0.995 -1.481", "H -1.225 1.986 -1.725", "H 3.594 -1.775 -1.538", "H 2.544 -1.967 -0.425", "H 2.195 0.014 -1.290", "H 2.399 1.490 -1.777", "H 1.688 2.557 1.565", "H 1.706 1.437 0.483"], "the products' complex": ["O 0.828 -0.285 -0.512", "Si -0.756 0.217 -0.832", "O -0.933 1.837 -1.286", "Si -2.617 -1.052 -0.133", "Si 0.843 -2.931 1.486", "N -0.623 1.029 1.056", "O 2.760 1.415 0.456", "O 1.213 3.553 -0.566", "O -0.872 -0.459 -2.424", "H 1.192 -0.860 -1.201", "H -1.143 1.953 -2.225", "H -3.878 -0.350 -0.514", "H -2.672 -1.252 1.343", "H -2.661 -2.397 -0.768", "H -0.104 -3.157 0.369", "H 0.404 -1.768 2.293", "H 0.860 -4.138 2.353", "H -0.445 0.323 1.777", "H 0.140 1.712 1.119", "H -1.476 1.527 1.326", "H 2.208 -2.699 0.958", "H 2.130 0.741 0.105", "H 0.442 3.026 -0.863", "H 1.825 2.876 -0.203", "H 3.589 1.258 -0.021", "H -0.255 -0.118 -3.091"], "saddle 4": ["O 0.125 1.019 -0.711", "Si 0.636 -0.500 -0.292", "O 0.439 -0.962 1.253", "Si 2.592 -1.327 -1.240", "Si 3.083 1.539 0.750", "N -0.775 -1.387 -1.150", "O -3.200 -0.417 0.024", "O -2.447 2.061 -0.743", "O -1.931 -0.735 2.414", "H 0.849 1.637 -0.448", "H -0.440 -0.848 1.724", "H 3.640 -1.499 -0.207", "H 2.347 -2.660 -1.871", "H 3.054 -0.396 -2.298", "H 3.472 0.790 2.017", "H 3.071 2.947 1.341", "H 4.461 1.599 0.105", "H -0.807 -1.197 -2.160", "H -1.708 -1.107 -0.766", "H -0.709 -2.407 -1.048", "H -4.100 -0.678 -0.220", "H -3.092 0.531 -0.251", "H -2.522 2.744 -0.059", "H -1.502 1.784 -0.727", "H -2.028 0.073 2.941", "H -2.511 -0.602 1.624"]}, "run_times": ["search by a learned potential (OrbMol-v2) plus a model of solvation (26 atoms): 573 s on 32 vCPUs (AMD EPYC).", "convergence of saddles, with the descents to their ends, by B3LYP-D4 in C-PCM water, in PySCF, 9 runs (26 atoms): 147 to 713 s each on 8 vCPUs (AMD EPYC, Intel Xeon).", "relaxation of the lowest candidates by B3LYP-D4 in C-PCM water, in PySCF, 4 runs (26 atoms): 364 to 514 s each on 8 vCPUs (AMD EPYC, Intel Xeon).", "vibrations by B3LYP-D4 in C-PCM water, in PySCF, 8 runs (26 atoms): 509 to 780 s each on 16 vCPUs (AMD EPYC, Intel Xeon).", "def2-TZVPD single points in PySCF, in four functionals in SMD water, and in ωB97M-V also in C-PCM and a vacuum, 14 runs (4 to 26 atoms): 14 to 891 s each on 4 vCPUs (AMD EPYC, Intel Xeon).", "search by a learned potential (OrbMol-v2) plus a model of solvation, 3 runs (12 to 13 atoms): 25 to 248 s each on 16 vCPUs (AMD EPYC).", "relaxation of the lowest candidates by B3LYP-D4 in C-PCM water, in PySCF, 5 runs (4 to 13 atoms): 15 to 119 s each on 4 vCPUs (AMD EPYC, Intel Xeon).", "vibrations by B3LYP-D4 in C-PCM water, in PySCF, 5 runs (4 to 13 atoms): 12 to 368 s each on 4 vCPUs (AMD EPYC).", "search by a learned potential (OrbMol-v2) plus a model of solvation, 2 runs (4 to 5 atoms): 14 to 16 s each on 4 vCPUs (AMD EPYC)."]}